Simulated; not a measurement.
{"formula": "NiCuAu2", "space_group": "Cmmm", "property": "relaxed structure and formation energy", "method": {"name": "r²SCAN", "program": "our DFT code", "known_error": "On magnetic metals in our tests, it missed measured formation enthalpies by 0.08 eV per atom and volumes by 2% on average. Its competing phases and elements may have used any of our builds. Put on one zero, their energies agreed within 0.13 meV per atom in nine of ten, but about one magnetic run in fifty ended in another state."}, "notes": ["A learned potential took the relaxation's first steps, and DFT finished it. No distortion of lower symmetry was looked for, except any that an order of spins or orbitals brings, so the crystal may be unstable against one.", "The values with spin–orbit coupling rest on a further run, with no atom moved and the spins started along c. All the others leave it out. In our tests on six compounds, our DFT code and VASP differed by 0.01 eV per atom on average in the coupling's effect on the formation energy.", "The hull is built from a list of measured and predicted phases of these elements, in the same method. Most of those were relaxed by a learned potential and then loosely by DFT, which in a few left the potential's cell as it was.", "In our tests the cohesive energies of 22 transition metals missed by 0.4 eV per atom on average, and a compound carries its elements' errors in proportion.", "The states at the Fermi level are averaged over about 0.1 eV.", "The formation energy is relative to ferromagnetic fcc Ni, fcc Cu and fcc Au.", "Our list of phases has no other structure of this formula, so none was compared."], "caution": "Some of these results are doubtful; see the notes after them.", "values": {"formation_energy_eV_per_atom": 0.027, "energy_above_hull_meV_per_atom": 62, "cohesive_energy_eV_per_atom": 3.82, "band_gap_eV": 0.0, "states_at_fermi_level_per_eV_per_atom": 0.32, "unenhanced_sommerfeld_coefficient_mJ_per_K2_per_mol_of_atoms": 0.75, "density_g_per_cm3": 15.07, "volume_Å3_per_atom": 14.21, "magnetic_order": "antiferromagnetic", "kind_of_order_is_decided_in_this_method": false, "net_moment_μB_per_formula_unit": 0.0, "formation_energy_with_spin_orbit_eV_per_atom": 0.01, "band_gap_with_spin_orbit_eV": 0.0, "states_at_fermi_level_with_spin_orbit_per_eV_per_atom": 0.33, "dimensions_of_bonding": 3, "is_polar": false, "nearest_neighbours_Å": {"Cu–Au": 2.67, "Ni–Au": 2.67}, "neighbours": {"Ni": "8 Au at 2.67 Å, 2 Ni at 2.85 Å and 2 Cu at 2.88 Å [cuboctahedron]", "Cu": "8 Au at 2.67 Å, 2 Cu at 2.85 Å and 2 Ni at 2.88 Å [cuboctahedron]", "Au": "4 Ni at 2.67 Å, 4 Cu at 2.67 Å and 4 Au (2 at 2.85 and 2 at 2.88 Å) [cuboctahedron]"}, "lowest_mixture_of_other_formulas": [{"formula": "CuAu2", "space_group": "I4/mmm", "share_of_atoms": 0.75, "formation_energy_eV_per_atom": -0.046, "structure_is_from": "Alexandria"}, {"formula": "Ni", "share_of_atoms": 0.25}], "energy_above_that_mixture_meV_per_atom": 62}, "structure": {"cell": {"a": 5.755, "b": 6.94, "c": 2.847}, "sites": [["Ni", "2a", 0, 0, 0], ["Cu", "2b", 0.5, 0, 0], ["Au", "4f", 0.25, 0.25, 0.5]], "relaxed_in": "r²SCAN", "before_relaxation": {"source": "a calculated one from the Alexandria database", "space_group": "Cmmm", "cell": {"a": 5.855, "b": 6.921, "c": 2.907}, "sites": [["Ni", "2a", 0, 0, 0], ["Cu", "2b", 0.5, 0, 0], ["Au", "4f", 0.25, 0.25, 0.5]]}}, "notes_on_the_results": {"notes": ["The magnetic order is undecided, since the lowest states are too close to rank with confidence. DFT often gives a metal weak moments that the real one lacks, so this one's may not be real."]}, "run_times": {"relaxation_and_ground_state": ["The learned potential PET-OMat, first guess at the structure, which DFT may not use (4 atoms): 10 s on 4 vCPUs (AMD EPYC).", "Our DFT code, r²SCAN single point, 14 runs: from 7 s (4 atoms, 144 k-points, spin-polarised) to 30 s (8 atoms, 288 k-points, spin-polarised, light settings) on 4 vCPUs (AMD EPYC), summing to 3.4 min.", "Our DFT code, r²SCAN single point, 6 runs (16 atoms, spin-polarised): from 14 s (144 k-points, light settings) to 1.8 min (960 k-points) on 16 vCPUs (AMD EPYC), summing to 4.3 min.", "Our DFT code, r²SCAN relaxation, 9 runs (spin-polarised): from 9 s (4 atoms, 686 k-points, 5 steps) to 2.1 min (16 atoms, 960 k-points, 5 steps) on 16 vCPUs (AMD EPYC), summing to 6.8 min.", "Our DFT code, r²SCAN single point (8 atoms, 294 k-points, spin-polarised, light settings): 46 s on 4 vCPUs (AMD EPYC).", "Our DFT code, r²SCAN single point with band energies (16 atoms, 960 k-points, bands at 190 k-points, spin-polarised): 94 s on 16 vCPUs (AMD EPYC).", "Our DFT code, r²SCAN single point with density of states (16 atoms, 90 k-points, 720-point k-mesh for the density of states, spin-polarised): 32 s on 16 vCPUs (AMD EPYC).", "Our DFT code, r²SCAN+SOC single point with density of states (16 atoms, 90 k-points, 720-point k-mesh for the density of states): 1.7 min on 16 vCPUs (AMD EPYC).", "Together these used 4.2 vCPU-hours."]}}